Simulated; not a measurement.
{"formula": "SrBi2HfO6", "space_group": "R3", "property": "dielectric response", "method": {"name": "r²SCAN perturbation theory, at 0 K", "program": "dft", "known_error": "In our tests of r²SCAN on salts of Pb or Bi, without spin–orbit coupling, the static permittivity was typically 17% from the measured one and up to 68% (12 crystals), and no electronic permittivity under 10 was compared with a measurement."}, "notes": ["r²SCAN can greatly overstate the polar distortion of a salt of Pb or Bi, and the frequencies and the static permittivity may then be well off.", "The indices and the reflectance, at normal incidence, hold well below the gap and above the vibrations, and the polarisability is by Clausius and Mossotti's relation. A single permittivity is a mean over directions, and the single index and the reflectance follow from the mean electronic permittivity. The principal indices are listed lowest first, and the birefringence is their spread.", "Tensors have x along a and y in the plane of a and b, and a Born tensor is that of the atom at its site's listed position, with a row for each direction of the field. An element's sites are numbered in the structure's order.", "The listed frequencies are harmonic, at Γ and transverse, with each degenerate set given once. Stability away from Γ wasn't calculated.", "The remaining notes are on the crystal's structure and ground state.", "With spin–orbit coupling a gap in r²SCAN is usually too narrow, so it needn't be nearer the real one than the gap without."], "caution": "Some of these results are doubtful; see the notes after them.", "structure": {"cell": {"a": 6.015, "c": 15.066}, "sites": [["Bi", "3a", 0, 0, 0], ["Bi", "3a", 0, 0, 0.4995], ["Sr", "3a", 0, 0, 0.7211], ["Hf", "3a", 0, 0, 0.2084], ["O", "9b", 0.0742, 0.4116, 0.7722], ["O", "9b", 0.0733, 0.7348, 0.2654]], "relaxed_in": "r²SCAN", "starting_structure": "a guess, made by putting other elements into a known structure and scaling its cell"}, "values": {"static_permittivity": 34.3, "electronic_permittivity": 5.02, "ionic_permittivity": 29.2, "refractive_index": 2.24, "principal_refractive_indices": [2.197, 2.263, 2.263], "birefringence": 0.066, "reflectance_below_the_gap": 0.147, "electronic_polarisability_Å3_per_formula_unit": 21.5, "static_permittivity_tensor": [[38.2, 0, 0], [0, 38.2, 0], [0, 0, 26.4]], "electronic_permittivity_tensor": [[5.12, 0, 0], [0, 5.12, 0], [0, 0, 4.83]], "born_charges_e": [{"site": "Bi1", "mean": 4.36, "tensor": [[4.16, 0.51, 0], [-0.51, 4.16, 0], [0, 0, 4.76]]}, {"site": "Bi2", "mean": 4.63, "tensor": [[5.0, -0.57, 0], [0.57, 5.0, 0], [0, 0, 3.89]]}, {"site": "Sr", "mean": 2.62, "tensor": [[2.71, 0.08, 0], [-0.08, 2.71, 0], [0, 0, 2.44]]}, {"site": "Hf", "mean": 4.62, "tensor": [[4.86, 0.18, 0], [-0.18, 4.86, 0], [0, 0, 4.14]]}, {"site": "O1", "mean": -2.67, "tensor": [[-2.78, -1.01, 0.92], [-0.69, -2.53, 0.23], [0.79, 0.09, -2.7]]}, {"site": "O2", "mean": -2.74, "tensor": [[-3.21, 0.66, 0.41], [0.48, -2.63, 0.81], [0.43, 0.97, -2.38]]}], "infrared_active_frequencies_cm-1": [71, 97, 127, 127, 168, 174, 207, 226, 246, 264, 303, 314, 385, 437, 438, 472, 541, 631], "permittivity_that_each_adds": [9.45, 0.28, 2.19, 3.29, 2.22, 1.16, 0.49, 3.95, 0.02, 2.23, 1.83, 0.93, 0.46, 0.13, 0.14, 0.45, 0.01, 0.01], "other_optical_frequencies_cm-1": [], "highest_polar_longitudinal_frequency_cm-1": 634}, "ground_state": {"method": "r²SCAN", "program": "dft", "energy_above_hull_meV_per_atom": 103, "magnetic_order": "none"}, "notes_on_the_results": {"notes": ["The k-mesh may be coarse for the vibrations. It wasn't refined further, since a small error in their forces would change the static permittivity by under 4%.", "Of the 29.2 that the ions add to the mean permittivity, 9.45 comes from the vibration at 71 cm⁻¹ (kinetic energy 74% Bi and 15% Hf), 3.95 from that at 226 cm⁻¹ (84% O and 15% Hf) and 3.29 from that at 127 cm⁻¹ (55% Bi, 23% Hf, 12% Sr and 11% O). The polar vibrations' mean frequency, weighted by what each adds and taken over inverse squares, is 108 cm⁻¹.", "The lowest optical vibration's kinetic energy is 74% Bi and 15% Hf, and the highest one's 100% O.", "In this method a strain lowers the structure's energy, so it is mechanically unstable, and these values are for it undistorted.", "The remaining notes are on the crystal's structure and ground state.", "The crystal's relaxation moved far from the starting structure.", "Without spin–orbit coupling, a wide gap in r²SCAN of an oxide of Bi is typically within about 10% of the measured edge of absorption."]}, "run_times": {"this_property": ["r²SCAN DFPT Γ-point phonons, permittivity and Born charges with their ground state (10 atoms, 4×4×4 k-mesh, further k-points of its own for the field's response): 13 s on 16 vCPUs (AMD EPYC)."]}}